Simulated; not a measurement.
{"formula": "PdGe", "space_group": "Pnma", "property": "dilute substitutional solute", "of": {"solute": "Nb"}, "method": {"name": "r²SCAN supercell, relaxed in a fixed cell and corrected for its strain", "program": "dft", "known_error": "In pure non-magnetic metals, plain r²SCAN missed 22 measured heats of solution by 0.13 eV on average and up to 0.5, 32 changes of volume by 0.6 Å³ and up to 3.8, with transition metals' the worst, and 18 bindings with a vacancy by 0.07 eV and up to 0.2, and all three heats at saturation were 0.3 to 0.7 eV too high; no compound was checked."}, "notes": ["One atom of Nb took the place of one of Pd or Ge in a supercell of 64 atoms that repeats every 11.1 Å, and the atoms were relaxed in the fixed cell. Each of two unlike sites was calculated."], "structure": {"cell": {"a": 5.764, "b": 3.572, "c": 6.27}, "sites": [["Pd", "4c", 0.0032, 0.25, 0.191], ["Ge", "4c", 0.1853, 0.25, 0.5786]], "relaxed_in": "r²SCAN", "starting_structure": "a measured one from the Crystallography Open Database"}, "values": {"replaces": "Pd", "heat_of_solution_from_its_element_eV": 0.02, "chemical_potential_of_the_replaced_atom_for_that_heat_from_its_element_eV": -0.84, "heat_of_solution_at_saturation_eV": 0.94, "change_of_volume_Å3_per_solute_atom": 3.7}, "ground_state": {"method": "r²SCAN", "program": "dft", "energy_above_hull_meV_per_atom": 0, "magnetic_order": "none"}, "notes_on_the_results": {"notes": ["Its heat of solution on Pd is 0.02 eV, counted from bcc Nb (space group Im-3m). That is for the growth of the host that favours the solute most, with a chemical potential, counted from the element at 0 K, of −0.84 eV for Pd, in equilibrium with elemental Ge. The heat would be 1.66 eV on Ge, in the growth that favours each. So those differences needn't be site preferences. The Nb prefers the site of Pd to that of Ge by 1.74 eV where the host is grown poorest in Pd, and the site of Pd to that of Ge by 1.52 eV where it is poorest in Ge. At saturation the heat on Pd is 0.94 eV, with chemical potentials, counted from the elements at 0 K, of −0.85 eV for Nb and −0.77 eV for Pd, in equilibrium with solid Nb₅Ge₃ from Alexandria and solid NbGe₂ from the Materials Project. That heat depends on how stable solid Nb₅Ge₃ really is, for which only a predicted structure was used. The higher the heat at saturation, the less dissolves.", "With the Nb on Pd, relaxing moves the nearest atoms: 6 Ge by between 0.05 Å inwards and 0.08 Å outwards; 4 Pd by 0.07 Å outwards on average. The Nb ends 0.13 Å off the site, and as nearest neighbours has 6 Ge at 2.51 to 2.66 Å and 4 Pd at 2.98 to 3.10 Å. By the cell's stress and the host's bulk modulus, each atom of Nb would swell the crystal by 3.7 Å³, or 23% of a mean atom's volume. The Nb has next to no moment.", "On Ge the Nb would change the volume by +3.4 Å³, and has 6 Pd at 2.58 to 2.86 Å and 2 Ge at 2.70 Å.", "No site between the atoms was calculated. Each cell was relaxed again after the Nb had been pushed 0.3 Å off its place, so that no symmetry could hold it. That gained no more than 0.02 eV. A lower form may still have been missed. Zero-point motion and the entropy of vibrations are left out."]}, "run_times": {"this_property": ["Choice of a supercell: 2 s on 16 vCPUs (Intel Xeon).", "r²SCAN single point (8 atoms, 1,152 k-points): 13 s on 16 vCPUs (AMD EPYC).", "r²SCAN single point, 6 runs: from 9 s (8 atoms, 1,152 k-points) to 3.8 min (64 atoms, 144 k-points) on 16 vCPUs (AMD EPYC), summing to 9.8 min.", "r²SCAN relaxation in a fixed cell, 6 runs (64 atoms, 16 k-points): from 48 s (4 steps) to 1.9 min (8 steps) on 16 vCPUs (AMD EPYC), summing to 7.9 min.", "Together these used 4.8 vCPU-hours.", "Its runs, timed or not, include those on the perfect crystal, but not any shared ones behind its elements' energies and its competing phases."]}}